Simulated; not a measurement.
{"formula": "NiPt4Cu", "space_group": "P4/mmm", "property": "electric field gradients and quadrupole couplings", "method": {"name": "r²SCAN", "program": "our DFT code", "known_error": "These runs use our DFT code's usual PAW data, as the ground state did."}, "notes": ["The gradients are for atoms at rest. Vzz is the tensor's principal value of largest size. A coupling is the size of eQVzz/h, for the isotope's tabulated quadrupole moment Q (Stone, IAEA, INDC(NDS)-0833, 2021). A site's number counts its element's sites in the structure's order.", "Spin–orbit coupling is left out, which can move the gradients at and beside Pt. In our tests it moved some heavy elements' by next to nothing, and Bi's in Bi₂Se₃ by over half.", "The gradients are those of the magnetic state, whose order, uneven filling of the orbitals or slight distortion can give a site a gradient or an asymmetry that the structure's symmetry forbids. Where it makes a site's atoms differ, the largest is given. An NQR line leaves out the hyperfine field of that order, which would split it.", "The remaining notes are on the crystal's structure and ground state.", "r²SCAN can give a metal moments that are too large, or that the real one lacks, and can choose the wrong order."], "caution": "Some of these results are doubtful; see the notes after them.", "structure": {"cell": {"a": 2.741, "c": 11.15}, "sites": [["Ni", "1a", 0, 0, 0], ["Pt", "2g", 0, 0, 0.3392], ["Pt", "2h", 0.5, 0.5, 0.1551], ["Cu", "1d", 0.5, 0.5, 0.5]], "relaxed_in": "r²SCAN", "starting_structure": "a calculated one from the Alexandria database"}, "values": {"sites": {"Ni": {"Vzz_1e21_V_per_m2": 3.47, "asymmetry": 0.0, "isotope": "61Ni", "quadrupole_coupling_size_MHz": 13.6, "highest_NQR_line_MHz": 6.79}, "Pt1": {"Vzz_1e21_V_per_m2": 2.11, "asymmetry": 0.0, "Vzz_axis": "along c"}, "Pt2": {"Vzz_1e21_V_per_m2": 0.88, "asymmetry": 0.0, "Vzz_axis": "along c"}, "Cu": {"Vzz_1e21_V_per_m2": -0.95, "asymmetry": 0.0, "isotope": "63Cu", "quadrupole_coupling_size_MHz": 5.07, "highest_NQR_line_MHz": 2.54}}}, "ground_state": {"method": "r²SCAN", "program": "our DFT code", "energy_above_hull_meV_per_atom": 16, "magnetic_order": "ferromagnetic"}, "notes_on_the_results": {"notes": ["By Löwdin's projections in our DFT code, Pt1's d orbitals hold 9.07 electrons, and dxy + dx²−y² − (dxz + dyz)/2 − dz² is −0.10, with z along the axis of Vzz; Pt2's d orbitals hold 9.00 electrons, and dxy + dx²−y² − (dxz + dyz)/2 − dz² is −0.06, with z along the axis of Vzz. These counts move charge from anions to cations, so they compare only between sites with like neighbours, and to about 0.03 electron. A positive imbalance makes Vzz more positive, but uneven p orbitals, which aren't counted, often outweigh it.", "The gradient at Pt1 and Pt2 is what is left of large parts that cancel.", "The gradient at Ni is less sure than the known error says. In our repeats of gradients over 0.3 × 10²¹ V/m² that passed our other checks, our DFT code's and VASP's sizes differed by over a quarter at 17 of 48 sites of Ni, against 4% of the sites of most other elements.", "At Ni and Cu, a coarser mesh of k-points may change the gradient by up to a quarter, or by 0.04 × 10²¹ V/m² where it is small.", "We haven't compared a gradient at Pt1 and Pt2 with measurement, so the known error doesn't cover it."]}, "run_times": {"this_property": ["Our DFT code, r²SCAN single point with electric field gradients (6 atoms, 4,410 k-points, spin-polarised): 38 s on 16 vCPUs (Intel Xeon).", "Our DFT code, r²SCAN single point with electric field gradients on a coarser k-mesh as a check (6 atoms, 2,048 k-points, spin-polarised): 2.1 min on 4 vCPUs (Intel Xeon).", "Our DFT code, r²SCAN single point (6 atoms, 1,296 k-points, spin-polarised): 91 s on 4 vCPUs (AMD EPYC).", "Together these used 25 vCPU-minutes."]}}